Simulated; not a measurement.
{"formula": "La3Ru2Pd", "space_group": "P4/mmm", "property": "plasma frequency and Fermi velocity", "method": {"name": "r²SCAN", "program": "The DFT code and BoltzTraP2 26.3.1", "known_error": "In our tests on 28 metals, its plasma frequencies missed the measured ones by 13% in the median and were mostly too high, most of all in the magnets Fe and FeSn, at 1.7 and 2.6 times the measured."}, "notes": ["BoltzTraP2 interpolated the bands from 2400 irreducible k-points. The sums over the Fermi surface are at 300 K, without spin–orbit coupling. The plasma frequency is Drude's, unscreened. All electrons are taken to have one mean free path λ, which isn't calculated. Correlations that make electrons heavier are left out."], "values": {"plasma_frequency_eV": 3.9, "rms_fermi_velocity_1e5_m_per_s": 5.98, "resistivity_times_mean_free_path_1e-16_ohm_m2": 20.3, "lowest_plasma_frequency_eV": 2.1, "highest_plasma_frequency_eV": 4.54, "resistivity_times_mean_free_path_along_best_axis_1e-16_ohm_m2": 15.2, "resistivity_times_mean_free_path_along_worst_axis_1e-16_ohm_m2": 62.1}, "structure": {"cell": {"a": 3.511, "c": 11.211}, "sites": [["La", "1a", 0, 0, 0], ["La", "2g", 0, 0, 0.3232], ["Ru", "2h", 0.5, 0.5, 0.1642], ["Pd", "1d", 0.5, 0.5, 0.5]], "relaxed_in": "r²SCAN", "starting_structure": "a calculated one from the Alexandria database"}, "ground_state": {"method": "r²SCAN", "program": "dft", "energy_above_hull_meV_per_atom": 107, "magnetic_order": "none"}, "notes_on_the_results": {"notes": ["The plasma frequency is 4.54 eV in the ab plane and 2.10 along c, with a root mean square of 3.90. On their own k-mesh, these sums have 0.37 states per eV and atom at the Fermi level.", "The resistivity times λ is 15.2 × 10⁻¹⁶ Ω m² in the ab plane and 62.1 along c, with a harmonic mean of 20.3."]}, "run_times": {"this_property": ["r²SCAN single point with band energies, 2 runs (6 atoms, 324 k-points): 11 s (bands at 156 k-points) and 36 s (bands at 72 k-points) on 4 vCPUs.", "r²SCAN single point with band energies, 8 runs (6 atoms, 324 k-points): from 8 s (bands at 320 k-points) to 32 s (bands at 1,200 k-points) on 16 vCPUs, summing to 2.2 min.", "BoltzTraP2, band interpolation and Boltzmann transport, 5 runs (6 atoms, 6 bands): from 6 s (72 irreducible k-points) to 50 s (2,400 irreducible k-points) on 4 vCPUs (AMD EPYC), summing to 83 s.", "Together these used 45 vCPU-minutes."]}}